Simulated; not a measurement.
{"formula": "Mg2Ge0.114Si0.886", "space_group": "Fm-3m", "property": "random alloy", "of": {"alloy": "Mg2Ge1-xSix", "x": 0.886}, "method": {"name": "r²SCAN on a special quasirandom cell of 105 atoms, at 0 K and without the entropy of mixing; the gap is HSE06's without spin–orbit coupling, self-consistent on one k-point, plus what a dense mesh adds in the end members, and with degenerate band edges averaged", "program": "The DFT code, and icet 4.0 for the arrangement"}, "notes": ["In our tests two codes' mixing energies differed by up to 1.3 meV per atom, which here would be 0.04 eV in the interaction parameter.", "The cell holds only 4 Ge atoms, so it is a rough stand-in for a random alloy, above all for the bowing.", "The distances are means over each shared site's 8 nearest atoms.", "The formation energy is relative to hcp Mg, diamond Si and diamond Ge.", "Our list of phases has no other structure of this formula, so none was compared."], "structure": {"cell": {"a": 6.341}, "sites": [["Mg", "8c", 0.25, 0.25, 0.25], [{"Ge": 0.114, "Si": 0.886}, "4a", 0, 0, 0]], "relaxed_in": "r²SCAN", "starting_structure": "one between the relaxed Mg2Ge and Mg2Si, both begun in the structure of Mg2Ge, which is a measured one from the Crystallography Open Database"}, "values": {"band_gap_eV": 0.55, "band_gap_with_spin_orbit_eV": 0.53, "gap_type": "indirect", "valence_top_at": "Γ", "conduction_bottom_at": "X", "bowing_at_this_x_eV": 0.02, "end_members_gaps_in_this_structure_eV": {"Mg2Ge": 0.51, "Mg2Si": 0.56}, "mixing_energy_meV_per_atom": 0.0, "interaction_parameter_eV_per_shared_site": 0.0, "formation_energy_eV_per_atom": -0.22, "density_g_per_cm3": 2.13, "volume_Å3_per_atom": 21.25, "volume_above_vegards_law_percent": 0.0, "mean_nearest_neighbour_distances_Å": {"Mg–Ge": 2.75, "Mg–Si": 2.75}}, "ground_state": {"method": "r²SCAN", "program": "dft", "energy_above_hull_meV_per_atom": 0}, "notes_on_the_results": {"notes": ["The gap with spin–orbit coupling is HSE06's, less the 0.02 eV that the coupling takes from r²SCAN's gap in this cell.", "The structure is the supercell's average, in Mg2Ge's symmetry, and the atoms lie up to 0.01 Å from its sites. A learned potential took the relaxation's first steps, and DFT finished it."], "on_the_method": {"known_error": "In our tests on 27 semiconductors to which it gave under 1 eV, HSE06 missed the measured gap by 0.2 eV on average."}}, "run_times": {"this_property": ["The learned potential PET-MAD, first guess at the structure, which DFT may not use, 2 runs (3 atoms): 13 to 15 s each on 4 vCPUs (AMD EPYC).", "r²SCAN single point, 6 runs (3 atoms): from 5 s (5×5×5 k-mesh, spin-polarised) to 7 s (280 k-points) on 4 vCPUs (AMD EPYC), summing to 33 s.", "r²SCAN relaxation, 2 runs (3 atoms, 7×7×7 k-mesh): 5 s (2 steps) and 5 s (4 steps) on 4 vCPUs (AMD EPYC).", "r²SCAN relaxation (105 atoms, 2×2×2 k-mesh, 3 steps): 74 s on 16 vCPUs (AMD EPYC).", "r²SCAN single point with band energies, 9 runs (3 atoms): from 2 s (7×7×7 k-mesh, bands at 11 k-points) to 5 s (7×7×7 k-mesh, bands at 17 k-points) on 4 vCPUs (AMD EPYC), summing to 35 s.", "r²SCAN single point with band energies (105 atoms, 1 k-point, bands at 4 k-points): 28 s on 16 vCPUs (AMD EPYC).", "The learned potential PET-MAD, relaxations of the shaken end members, with the choice of their supercell (105 atoms): 46 s on 4 vCPUs (AMD EPYC).", "HSE06 single point with band energies, 4 runs (3 atoms, bands at 3 k-points): from 8 s (35 k-points) to 11 s (6×6×6 k-mesh) on 16 vCPUs (AMD EPYC), summing to 38 s.", "icet and the learned potential PET-MAD, search for a special quasirandom structure, and its relaxation to start DFT from (105 atoms): 28 s on 4 vCPUs (AMD EPYC).", "r²SCAN+SOC single point with band energies, 2 runs (3 atoms, 35 k-points, bands at 3 k-points): 5 to 6 s each on 4 vCPUs (AMD EPYC).", "r²SCAN+SOC single point with band energies (105 atoms, 1 k-point, bands at 2 k-points): 1.8 min on 16 vCPUs (AMD EPYC).", "HSE06 single point with unfolded bands (105 atoms, 1 k-point, bands at 2 k-points): 29 min on 16 vCPUs (AMD EPYC).", "Together these used 9.0 vCPU-hours.", "Its runs, timed or not, include those on its pure end members."]}}